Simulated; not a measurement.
{"property": "formation energy and charge levels of a defect in a 2D semiconductor or insulator", "host": "monolayer MoSe₂ (2H)", "formula": "MoSe2", "defect": "Ag on a site of Mo", "symbol": "Ag_Mo", "series": ["Atoms on a site of Mo, in monolayer MoSe₂, with what is put in changing", "Monolayers with Ag on the site of a cation, with the host changing"], "method": "Plane-wave PAW DFT in our DFT code, on a free-standing monolayer that repeats only in its plane, with no symmetry and no vibrations. r²SCAN+rVV10 made 122 rough relaxations in a cell of 48 sites at one k-point, from different sites, remade bonds, random moves and net spins, and from the lowest neutral shapes among 120 relaxations in the learned potential PET-MAD and in another. r²SCAN+rVV10 relaxed the lowest few at each charge in the main cell of 108 sites at Γ, and HSE06, which has no dispersion here, relaxed the lowest few of those, and each charge's shape at the next. r²SCAN+rVV10 also tried HSE06's lowest. rev-vdW-DF2 relaxed only r²SCAN+rVV10's lowest, or failing that HSE06's. Each of these three functionals has its own lattice, which is held. Forces were brought under 0.025 eV/Å. The charges from −2 to +2 were tried. The screened hybrid is a single point on HSE06's structure. It is r²SCAN with a share of exact exchange that follows the sheet's calculated screening, from 6% at short range to 100% at long range. Spin–orbit coupling is only in the values that name it, which are single points with any moment along the normal. Each listed charge's lowest state in the main cell was tested by our DFT code's search for lower electronic states. A charged cell is corrected to a lone defect by our own form of the dielectric-slab correction (after Komsa and others, Phys. Rev. X 4, 031044), with r²SCAN+rVV10's static polarisabilities and the far atoms' potentials.", "lab_check_and_known_error": "This kind missed its lab check for levels, sites and ionisation energies, and passed it for the type of doping. The levels were measured by tunnelling in Mo and W dichalcogenides on substrates, while these sheets are free, and are themselves uncertain by 0.1 to 0.35 eV. With spin–orbit shifts added, HSE06's one-electron levels missed 21 measured depths by 0.30 eV on average (14% of the gap, against a mark of 10%), mostly by being shallower, and ordered 87% of clearly different pairs rightly. Its charge transition levels missed 12 by 0.29 eV (15%), the screened hybrid's by 0.27 (14%), and both ordered only 55% rightly. HSE06 had the measured type of doping in 24 of 26 cases, and the site, shape or spin in 10 of 14, some of them measured on thicker crystals, and two hosts' ionisation energies missed by 3% on average. Before doubtful measurements were set aside those were 25 of 29, 10 of 15 and, for three hosts, 6%. No formation energy was checked against a measurement. In r²SCAN+rVV10, and mostly in Mo and W dichalcogenides, a cell about twice as large moved formation energies and levels by 0.02 eV on average (under 1% of the mean energy or gap), though a shallow carrier's can move by 0.2. In that functional VASP repeated 49 formation energies to 0.02 eV on average (0.7% of their mean size), and 99 levels to under 0.01 eV (0.3% of the gap). In 59 cases from across this kind, a search with three times the starts found an HSE06 state that was over 0.1 eV lower (4% of a typical gap) at 10 of 195 charges, by up to 0.85 eV, though at none in a Mo or W dichalcogenide.", "definitions": "A defect counts as named while its guests stay near their sites and no other atom leaves its own by most of a bond. Other defects of the same atoms, such as swaps, weren't searched in full. Charge transition levels are thermodynamic, between the lowest shapes and spins found at each charge, and include the weakly screened energy of charging a sheet in vacuum. Of the band gaps, only the screened hybrid's and G₀W₀'s have that energy too, so a level just beyond another method's edge (a negative depth) can be inside a free sheet's gap. The screened hybrid's depths can be a few tenths of an eV too large, as its gap is mostly wider than G₀W₀'s and lacks spin–orbit coupling. A substrate or a dielectric would narrow the gap, and make donors and acceptors shallower. A carrier spreads over the cell if its mean weight on the outer half of the atoms is over 60% of that on all. A charge that is only such a carrier isn't counted, and a method that doesn't hold a charge has no value for its levels. A defect that is positive at mid-gap acts as a donor, and one that is negative as an acceptor, while a neutral one may still be a deep trap. There two charges are given where a level lies within 0.1 eV, and a neutral defect's spread carrier counts as given up. The screening length is 2π times the in-plane polarisability. One-electron levels are Kohn–Sham eigenvalues above that method's valence band, aligned by the far atoms with no charge correction. They're among the ten bands on either side of the last filled one, less those that spread over the cell. Without spin or spin–orbit coupling each holds two electrons. HSE06's solid reservoirs have r²SCAN+rVV10's cells, which are scaled to its own minimum unless they hold layers, chains or molecules. In a limit that is rich in one of the host's elements, the monolayer sets the other's, and no further compound is considered. A method in which the monolayer is unstable against its elements has no such limits. Heights count from the bent sheet, and nearest atoms are in Å from the defect's middle, with z along the normal. Moments are Hirshfeld's. A small v is a vacancy.", "notes": ["Ag_Mo(-2) has another spin within 0.05 eV in HSE06, so its spin is undecided.", "Ag_Mo(-2) has opposed moments in HSE06, which favours them, so it may be a broken-symmetry stand-in for the true spin state. Its largest moment is 0.7 μB there, and 0.6 in r²SCAN+rVV10.", "In r²SCAN+rVV10 the level to the charge +2 lies well inside the valence band, and isn't listed."], "host_values": {"lattice_constants_Å": {"HSE06": [3.281], "r²SCAN+rVV10": [3.304], "rev-vdW-DF2": [3.304]}, "bonds_in_HSE06_Å": {"Mo–Se": [2.51]}, "band_gap_eV": {"HSE06": 1.98, "screened hybrid": 2.44, "r²SCAN+rVV10": 1.57, "rev-vdW-DF2": 1.49, "r²SCAN+rVV10 with spin–orbit coupling": 1.46, "G₀W₀ from r²SCAN, on HSE06's structure": 2.18}, "valence_band_from_the_vacuum_eV": {"HSE06": -5.72, "screened hybrid": -5.99, "r²SCAN+rVV10": -5.58, "rev-vdW-DF2": -5.53, "r²SCAN+rVV10 with spin–orbit coupling": -5.48}, "static_screening_length_in_r²SCAN+rVV10_Å": 49.5, "carriers_trapped_by_the_perfect_sheet": {"about": "In the same cells and methods, the sheet with no defect was searched for a pair of holes or of electrons that traps itself, from joined atoms and broken bonds, and in HSE06 for a single carrier, from a few distortions. A positive depth means that they are lower trapped than in the band, and a negative one that the state is metastable. No barrier to trapping was calculated, and none of this was checked against a measurement.", "states": [{"carriers": "an electron", "structure_in_HSE06": "No bond is made or broken. The largest moment is 0.53 μB, on Mo.", "transition": "(0/-1)", "below_the_conduction_band_eV": {"HSE06": -0.29, "screened hybrid": -0.07}}]}, "formation_energy_eV_per_formula_unit": {"HSE06": -2.31, "r²SCAN+rVV10": -2.05, "rev-vdW-DF2": -1.85}}, "formation_energy_when_neutral_eV": {"from fcc Ag and bcc Mo": {"HSE06": 5.99, "r²SCAN+rVV10": 5.6, "rev-vdW-DF2": 5.59}, "on the two limits": "They are lower bounds, since a guest's own compounds with the host's elements may form first, which can raise them by several eV.", "Mo-rich, with Ag from fcc Ag": {"HSE06": 5.99, "r²SCAN+rVV10": 5.6, "rev-vdW-DF2": 5.59}, "Se-rich, with Ag from fcc Ag": {"HSE06": 3.69, "r²SCAN+rVV10": 3.55, "rev-vdW-DF2": 3.74}}, "charge_with_the_Fermi_level_at_mid_gap": {"HSE06": "0", "screened hybrid": "0", "r²SCAN+rVV10": "0", "rev-vdW-DF2": "0"}, "charges_stable_within_the_gap": {"HSE06": [1, 0, -1], "screened hybrid": [1, 0, -1]}, "charge_transition_levels": [{"transition": "(+1/0)", "from_the_vacuum_eV": {"HSE06": -5.43, "screened hybrid": -5.45, "r²SCAN+rVV10": -5.45, "rev-vdW-DF2": -5.39, "r²SCAN+rVV10 with spin–orbit coupling": -5.44}, "above_the_valence_band_eV": {"HSE06": 0.29, "screened hybrid": 0.54, "r²SCAN+rVV10": 0.13, "rev-vdW-DF2": 0.14, "r²SCAN+rVV10 with spin–orbit coupling": 0.04}, "below_the_conduction_band_eV": {"HSE06": 1.69, "screened hybrid": 1.9, "r²SCAN+rVV10": 1.44, "rev-vdW-DF2": 1.35, "r²SCAN+rVV10 with spin–orbit coupling": 1.43}}, {"transition": "(0/-1)", "from_the_vacuum_eV": {"HSE06": -4.39, "screened hybrid": -4.41, "r²SCAN+rVV10": -4.47, "rev-vdW-DF2": -4.53, "r²SCAN+rVV10 with spin–orbit coupling": -4.47}, "above_the_valence_band_eV": {"HSE06": 1.34, "screened hybrid": 1.57, "r²SCAN+rVV10": 1.11, "rev-vdW-DF2": 1.01, "r²SCAN+rVV10 with spin–orbit coupling": 1.01}, "below_the_conduction_band_eV": {"HSE06": 0.64, "screened hybrid": 0.86, "r²SCAN+rVV10": 0.46, "rev-vdW-DF2": 0.49, "r²SCAN+rVV10 with spin–orbit coupling": 0.45}}, {"transition": "(-1/-2)", "from_the_vacuum_eV": {"HSE06": -3.56, "screened hybrid": -3.55, "r²SCAN+rVV10": -3.59, "rev-vdW-DF2": -3.67, "r²SCAN+rVV10 with spin–orbit coupling": -3.59}, "above_the_valence_band_eV": {"HSE06": 2.17, "screened hybrid": 2.44, "r²SCAN+rVV10": 1.99, "rev-vdW-DF2": 1.87, "r²SCAN+rVV10 with spin–orbit coupling": 1.89}, "below_the_conduction_band_eV": {"HSE06": -0.19, "screened hybrid": 0.0, "r²SCAN+rVV10": -0.42, "rev-vdW-DF2": -0.37, "r²SCAN+rVV10 with spin–orbit coupling": -0.43}, "notes_on_the_results": {"caution": ["In HSE06 and the screened hybrid the perfect sheet's own level for trapped electrons is deeper than this one or within 0.2 eV of it, so in this step the defect holds them little better, if at all."]}}], "agreement_of_the_methods": "HSE06, r²SCAN+rVV10 and rev-vdW-DF2 agree on the sign of the formation energy from the elements, and span 0.40 eV, or 7% of the largest. HSE06, screened hybrid, r²SCAN+rVV10 and rev-vdW-DF2 agree on its charge at mid-gap. From the vacuum, the 4 functionals' (+1/0) levels span 0.06 eV, or 3% of HSE06's gap. From the vacuum, the 4 functionals' (0/-1) levels span 0.14 eV, or 7% of HSE06's gap. From the vacuum, the 4 functionals' (-1/-2) levels span 0.12 eV, or 6% of HSE06's gap.", "states": [{"charge": 1, "method": "HSE06", "net_spin_μB": 4, "structure": "One Ag lies 0.20 Å sideways from a site of Mo, with 6 Se at 2.62 (×4) and 2.71 (×2) Å and 6 Mo at 3.17 (×2), 3.42 (×2) and 3.53 (×2) Å.", "largest_moments_μB": ["Mo 0.45", "Mo 0.45", "Mo 0.40", "Mo 0.40", "Se 0.38", "Se 0.38", "Ag 0.32"], "Bader_charges_e": ["Ag +0.28"], "one_electron_levels_in_the_gap_eV": {"HSE06": ["0.06: up, filled, 68% on Mo, 30% on Se", "0.09: up, filled, 66% on Mo, 31% on Se", "0.96: up, empty, 61% on Mo, 34% on Se, 5% on Ag", "1.74: up, empty, 75% on Mo, 24% on Se", "1.07 (×2): down, empty, 78% on Se, 12% on Ag, 10% on Mo", "1.10: down, empty, 52% on Mo, 42% on Se, 6% on Ag", "1.20: down, empty, 64% on Mo, 32% on Se", "1.45: down, empty, 66% on Mo, 30% on Se"], "r²SCAN+rVV10 with spin–orbit coupling": ["0.02: filled", "0.10: filled", "0.47: empty", "0.53: empty", "0.58: empty", "0.61: empty", "0.71: empty", "0.89: empty", "1.26: empty"]}, "charge_correction_eV": 0.71, "nearest_atoms": ["Ag 0.00 0.00 0.00", "Se -1.87 -1.08 1.65", "Se -1.87 -1.08 -1.65", "Se -0.22 1.98 -1.69", "Se 1.61 -1.18 1.69", "Se -0.22 1.99 1.69", "Se 1.61 -1.18 -1.69", "Mo 1.43 2.83 0.00", "Mo 3.16 -0.18 0.00", "Mo -1.85 -3.00 0.00", "Mo -3.53 -0.10 0.00", "Mo -1.88 2.86 0.00", "Mo 1.54 -3.06 0.00"], "next_states_found": [{"higher_by_eV": {"HSE06": 0.1}, "net_spin_μB": 2, "structure": "One Ag lies 0.25 Å sideways from a site of Mo, with 6 Se at 2.60 (×2), 2.62 (×2) and 2.72 (×2) Å and 5 Mo at 3.15 (×2), 3.41, 3.45 and 3.55 Å. Its moments are opposed (a broken-symmetry state), so this isn't a true gap between multiplets."}, {"higher_by_eV": {"HSE06": 0.17}, "net_spin_μB": 2, "structure": "One Ag lies 0.09 Å along the normal and 0.31 Å sideways from a site of Mo, with 6 Se at 2.56, 2.61, 2.63 (×2), 2.76 and 2.98 Å and 5 Mo at 3.08, 3.15, 3.26 and 3.50 (×2) Å."}]}, {"charge": 0, "method": "HSE06", "net_spin_μB": 5, "structure": "One Ag lies on a site of Mo, with 6 Se at 2.64 Å and 6 Mo at 3.37 Å.", "largest_moments_μB": ["Mo 0.40", "Mo 0.40", "Mo 0.40", "Mo 0.40", "Mo 0.40", "Mo 0.40", "Ag 0.40"], "Bader_charges_e": ["Ag +0.31"], "one_electron_levels_in_the_gap_eV": {"HSE06": ["0.02 (×2): up, filled, 78% on Se, 12% on Ag, 10% on Mo", "0.24 (×2): up, filled, 61% on Mo, 36% on Se", "0.27: up, filled, 65% on Mo, 31% on Se", "1.73: up, empty, 75% on Mo, 24% on Se", "1.29 (×2): down, empty, 77% on Se, 13% on Ag, 10% on Mo", "1.46 (×2): down, empty, 59% on Mo, 37% on Se", "1.62: down, empty, 68% on Mo, 28% on Se"], "r²SCAN+rVV10 with spin–orbit coupling": ["0.04: filled", "0.07: filled", "0.18: filled", "0.25 (×2): filled", "0.75: empty", "0.78: empty", "0.92: empty", "0.96: empty", "1.06: empty", "1.27: empty"]}, "nearest_atoms": ["Ag 0.00 0.00 0.00", "Se 1.77 -1.02 1.68", "Se -1.76 -1.02 -1.68", "Se 0.00 2.04 1.68", "Se 0.00 2.04 -1.68", "Se 1.77 -1.02 -1.68", "Se -1.76 -1.02 1.68", "Mo 1.71 -2.91 0.00", "Mo 1.67 2.93 0.00", "Mo -1.71 -2.91 0.00", "Mo -1.66 2.94 0.00", "Mo 3.38 -0.02 0.00", "Mo -3.37 -0.03 0.00"], "next_states_found": [{"higher_by_eV": {"HSE06": 0.16}, "net_spin_μB": 3, "structure": "One Ag lies 0.08 Å sideways from a site of Mo, with 6 Se at 2.62 (×2) and 2.65 (×4) Å and 6 Mo at 3.31 (×2), 3.37 (×2) and 3.47 (×2) Å. Its moments are opposed (a broken-symmetry state), so this isn't a true gap between multiplets."}, {"higher_by_eV": {"HSE06": 0.2}, "net_spin_μB": 3, "structure": "One Ag lies 0.07 Å along the normal and 0.35 Å sideways from a site of Mo, with 6 Se at 2.58 (×2), 2.60 (×2), 2.81 and 2.99 Å and 4 Mo at 3.05 (×2) and 3.43 (×2) Å."}]}, {"charge": -1, "method": "HSE06", "net_spin_μB": 4, "structure": "One Ag lies 0.30 Å sideways from a site of Mo, with 6 Se at 2.59 (×4) and 2.89 (×2) Å and 4 Mo at 3.12 (×2) and 3.40 (×2) Å.", "largest_moments_μB": ["Mo 0.49", "Mo 0.49", "Mo 0.39", "Mo 0.38", "Mo 0.34", "Mo 0.34", "Ag 0.32"], "Bader_charges_e": ["Ag +0.33"], "one_electron_levels_in_the_gap_eV": {"HSE06": ["0.34: up, filled, 60% on Mo, 37% on Se", "0.42: up, filled, 83% on Se, 10% on Mo, 7% on Ag", "0.46: up, filled, 76% on Se, 15% on Ag, 10% on Mo", "0.51: up, filled, 59% on Mo, 37% on Se", "0.54: up, filled, 55% on Mo, 38% on Se, 7% on Ag", "1.76: up, empty, 74% on Mo, 25% on Se", "0.73: down, filled, 82% on Se, 10% on Mo, 8% on Ag", "1.56 (×3): down, empty, 48% on Se, 43% on Mo, 9% on Ag", "1.79: down, empty, 69% on Mo, 27% on Se"], "r²SCAN+rVV10 with spin–orbit coupling": ["0.32: filled", "0.40: filled", "0.48 (×2): filled", "0.51: filled", "0.61: filled", "1.04 (×2): empty", "1.08: empty", "1.23: empty", "1.34: empty"]}, "charge_correction_eV": 0.74, "nearest_atoms": ["Ag 0.00 0.00 0.00", "Se -0.26 1.93 -1.71", "Se 1.53 -1.19 1.71", "Se -0.26 1.93 1.71", "Se 1.54 -1.20 -1.71", "Se -2.03 -1.18 -1.69", "Se -2.03 -1.18 1.69", "Mo 1.40 2.79 0.00", "Mo 3.12 -0.19 0.00", "Mo -3.62 -0.20 0.00", "Mo -1.98 -3.04 0.00", "Mo 1.48 -3.06 0.00", "Mo -1.91 2.81 0.00", "Se 3.02 1.74 -1.63", "Se 3.02 1.74 1.63"], "next_states_found": [{"higher_by_eV": {"HSE06": 0.16}, "net_spin_μB": 2, "structure": "One Ag lies 0.32 Å sideways from a site of Mo, with 6 Se at 2.58 (×4) and 2.91 (×2) Å and 4 Mo at 3.12 (×2) and 3.41 (×2) Å."}, {"higher_by_eV": {"HSE06": 0.38}, "net_spin_μB": 6, "structure": "One Ag lies on a site of Mo, with 6 Se at 2.64 Å and 6 Mo at 3.40 (×4) and 3.47 (×2) Å."}]}, {"charge": -2, "method": "HSE06", "net_spin_μB": 1, "structure": "One Ag lies 0.44 Å sideways from a site of Mo, with 6 Se at 2.57 (×4), 2.94 and 2.96 Å and 4 Mo at 3.02 (×2) and 3.45 (×2) Å.", "largest_moments_μB": ["Mo -0.66", "Mo -0.66", "Mo 0.39", "Mo 0.39", "Mo 0.30", "Mo 0.30", "Ag 0.22"], "Bader_charges_e": ["Ag +0.33"], "one_electron_levels_in_the_gap_eV": {"HSE06": ["0.67 (×4): up, filled, 57% on Se, 36% on Mo, 8% on Ag", "1.65: up, empty, 58% on Mo, 39% on Se", "0.55: down, filled, 62% on Mo, 35% on Se", "0.61: down, filled, 84% on Se, 10% on Mo, 6% on Ag", "0.79: down, filled, 56% on Mo, 40% on Se", "1.65: down, empty, 71% on Se, 17% on Ag, 11% on Mo", "1.71: down, empty, 59% on Mo, 34% on Se, 7% on Ag"], "r²SCAN+rVV10 with spin–orbit coupling": ["0.56: filled", "0.61 (×2): filled", "0.68 (×2): filled", "0.70: filled", "0.73: filled", "1.17: empty", "1.21 (×2): empty"]}, "charge_correction_eV": 2.94, "nearest_atoms": ["Ag 0.00 0.00 -0.01", "Se -0.40 1.88 1.70", "Se -0.40 1.88 -1.71", "Se 1.43 -1.28 1.70", "Se 1.43 -1.28 -1.71", "Se -2.12 -1.22 -1.64", "Se -2.12 -1.23 1.65", "Mo 3.01 -0.28 0.00", "Mo 1.26 2.75 0.00", "Mo -3.75 -0.28 0.00", "Mo -2.12 -3.11 0.00", "Mo 1.37 -3.17 0.00", "Mo -2.05 2.77 0.00", "Se 2.88 1.66 -1.62", "Se 2.88 1.66 1.61"], "next_states_found": [{"higher_by_eV": {"HSE06": 0.01}, "net_spin_μB": 3, "structure": "One Ag lies 0.38 Å sideways from a site of Mo, with 6 Se at 2.57 (×4), 2.92 and 2.95 Å and 4 Mo at 3.05 (×2), 3.42 and 3.49 Å. Its moments are opposed (a broken-symmetry state), so this isn't a true gap between multiplets."}, {"higher_by_eV": {"HSE06": 0.14}, "net_spin_μB": 1, "structure": "One Ag lies 0.13 Å along the normal and 0.32 Å sideways from a site of Mo, with 6 Se at 2.55, 2.65, 2.70, 2.72, 2.75 and 2.99 Å and 5 Mo at 3.03, 3.15, 3.31, 3.54 and 3.57 Å. Its moments are opposed (a broken-symmetry state), so this isn't a true gap between multiplets."}]}], "lowest_neutral_shapes_of_the_search": [{"method": "r²SCAN+rVV10, roughly, in the small cell", "above_the_lowest_eV": 0.0, "net_spin_μB": 5, "structure": "One Ag lies on a site of Mo, with 6 Se at 2.63 (×2) and 2.65 (×4) Å and 6 Mo at 3.37 (×2), 3.38 (×2) and 3.40 (×2) Å."}, {"method": "r²SCAN+rVV10, roughly, in the small cell", "above_the_lowest_eV": 0.12, "net_spin_μB": 3, "structure": "One Ag lies 0.12 Å along the normal and 0.36 Å sideways from a site of Mo, with 6 Se at 2.56, 2.58, 2.60, 2.62, 2.75 and 3.02 Å and 4 Mo at 3.04 (×2) and 3.43 (×2) Å."}, {"method": "r²SCAN+rVV10, roughly, in the small cell", "above_the_lowest_eV": 1.66, "net_spin_μB": 1, "structure": "One Se lies 0.50 Å beyond the sheet's outer plane of atoms, in a hollow, with 2 Se at 2.42 Å and 1 Ag at 2.47 Å. One Ag lies 0.28 Å along the normal and 0.67 Å sideways from a site of Mo, with 4 Se at 2.43, 2.47 and 2.59 (×2) Å and 4 Mo at 2.87 (×2), 3.40 and 3.45 Å. From it, that site's other neighbours are 2 Se at 3.46 Å. A site of Se is empty, and around it Mo–Mo is 3.28 Å, against 3.30 Å in the perfect sheet. Those two sites are 2.53 Å apart. The sheet bends by 0.1 Å across the cell."}], "run_times": ["r²SCAN+rVV10 single point in our DFT code (48 atoms): 16 s on 4 vCPUs (AMD EPYC).", "r²SCAN+rVV10 rough relaxations of the search, up to eight in turn, in our DFT code, 30 runs (48 atoms): 99 to 5,025 s each on 4 vCPUs (AMD EPYC, AMD EPYC 9755, Intel Xeon).", "relaxations with a learned potential, and not DFT (48 atoms): 10 s on one shared H100.", "relaxations with the learned potential PET-MAD, and not DFT (48 atoms): 84 s on 16 vCPUs (Intel Xeon).", "r²SCAN+rVV10 single point in our DFT code, 6 runs (108 atoms): 37 to 248 s each on 16 vCPUs (AMD EPYC, Intel Xeon).", "r²SCAN+rVV10 relaxation in our DFT code, 19 runs (108 atoms): 118 to 1,276 s each on 16 vCPUs (AMD EPYC, AMD EPYC 9755, Intel Xeon).", "HSE06 single point in our DFT code (108 atoms): 18 s on one H200.", "HSE06 relaxation in our DFT code, 21 runs (108 atoms): 17 to 48 s each on one H100.", "HSE06 search for a lower electronic state in our DFT code, 4 runs (108 atoms): 46 to 69 s each on one H100.", "r²SCAN+rVV10 search for a lower electronic state in our DFT code, 7 runs (108 atoms): 223 to 6,383 s each on 16 vCPUs (AMD EPYC, Intel Xeon).", "screened hybrid single point in our DFT code (108 atoms): 23 s on one H200.", "screened hybrid single point with a search for a lower electronic state in our DFT code, 4 runs (108 atoms): 108 to 131 s each on one H100.", "rev-vdW-DF2 single point in our DFT code (108 atoms): 30 s on 16 vCPUs (AMD EPYC).", "rev-vdW-DF2 relaxation with a search for a lower electronic state in our DFT code, 4 runs (108 atoms): 152 to 721 s each on 16 vCPUs (AMD EPYC, Intel Xeon).", "r²SCAN+rVV10 spin–orbit single point in our DFT code (108 atoms): 14 s on one H200.", "r²SCAN+rVV10 spin–orbit single point with a search for a lower electronic state in our DFT code, 4 runs (108 atoms): 48 to 61 s each on one H100."]}